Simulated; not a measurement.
{"formula": "Li3Ce3USe8", "space_group": "R-3m", "property": "band gap", "method": {"name": "HSE06, without phonons or spin–orbit coupling", "program": "dft", "known_error": "We have no test on such magnets, and in our tests on four magnetic dioxides of actinides HSE06 missed the measured gap by 0.3 eV on average."}, "notes": ["HSE06 with spin–orbit coupling isn't set up here for magnets.", "Spin–orbit coupling, which is left out, splits a partly filled f shell, and may change this gap markedly.", "The remaining notes are on the crystal's structure and ground state.", "r²SCAN leaves the 4f electron of trivalent Ce at the Fermi level, which can make an insulator a metal. A partly filled 4f shell has several states in r²SCAN, and a calculation can end in one that is up to 0.1 eV per atom above the lowest.", "A partly filled 5f shell has several states in r²SCAN, and a calculation can end in one that is up to 0.1 eV per atom above the lowest, with another gap and another ranking of the magnetic orders.", "The ground state's moments on uranium are the spins alone, without the orbital moments that spin–orbit coupling brings. The real moments on uranium, and their order, may be quite different, or they may vanish.", "r²SCAN puts the filled 5f levels of uranium too high and the empty ones too low, so the real gap may be much wider than r²SCAN's.", "r²SCAN+rVV10 can choose the wrong magnetic order, or give one to a crystal that really has none."], "caution": "Some of these results are doubtful; see the notes after them.", "values": {"band_gap_eV": 2.24, "gap_type": "direct", "valence_top_at": "Γ", "conduction_bottom_at": "Γ", "least_direct_gap_eV": 2.24, "band_gap_with_spin_orbit_eV": null}, "structure": {"cell": {"a": 8.492, "c": 19.056}, "sites": [["Li", "9d", 0.5, 0, 0.5], ["Ce", "9e", 0.5, 0, 0], ["U", "3a", 0, 0, 0], ["Se", "6c", 0, 0, 0.2467], ["Se", "18h", 0.1599, 0.8401, 0.0841]], "relaxed_in": "r²SCAN+rVV10", "starting_structure": "a calculated one from the Alexandria database"}, "ground_state": {"method": "r²SCAN+rVV10", "program": "dft", "energy_above_hull_meV_per_atom": 48, "band_gap_eV": 0.33, "magnetic_order": "ferromagnetic", "kind_of_order_is_decided_in_this_method": false}, "notes_on_the_results": {"notes": ["Both edges belong to the majority spin.", "HSE06's state is the lower of two that were found with the d or f orbitals filled differently, by 1 meV per atom.", "The remaining notes are on the crystal's structure and ground state.", "The magnetic order is undecided, since no other order was obtained on this structure.", "A distortion to a lower symmetry strains the crystal by up to 0.2%, which is averaged out in the structure that is given."]}, "run_times": {"this_property": ["HSE06 single point with band energies, 2 runs (15 atoms, 3×3×3 k-mesh, bands at 9 k-points, spin-polarised): 38 to 44 min each on 16 vCPUs (Intel Xeon).", "PBEsol+U single point, with its SCF unconverged, 2 runs (15 atoms, 9 k-points, spin-polarised): 3.5 to 3.8 min each on 4 vCPUs (AMD EPYC).", "PBEsol+U single point, 2 runs (15 atoms, 9 k-points, spin-polarised): 11 s to 4.3 min each on 4 vCPUs (AMD EPYC).", "PBEsol+U search for the lowest filling of the orbitals (15 atoms, 9 k-points, spin-polarised, light settings): 2.1 min on 4 vCPUs (AMD EPYC).", "Together these used 23 vCPU-hours."]}}